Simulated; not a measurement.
{"material": "amorphous Hf₀.₈Mg₀.₂O₁.₁N₀.₄₇ on GaN", "family": "amorphous insulators on GaN and silicon carbide", "design": {"channel": "GaN", "host": "Hf", "guest": "Mg", "share": 0.2, "nitrogen": 0.3}, "what": "one periodic stack of amorphous Hf₀.₈Mg₀.₂O₁.₁N₀.₄₇ and GaN(0001), with two interfaces", "formula": "Ga120Hf36Mg9H18N144O54", "method": "Quenched from the melt with the learned potential PET-MAD, and partly relaxed in r²SCAN with the channel's inner planes held. The barriers use this stack's line-up, HSE06 edges for the channel, and dielectric-dependent PBE0 edges for the vibrating glass. The channel is two mirrored halves, whose backs are capped with hydrogen and face each other across a gap.", "check_against_measurements": {"summary": "Barriers for holes were compared with 18 photoemission values from three groups, mostly of simple oxides on GaN. A change of insulator within one group's values was 0.63 eV off, against 1.03 eV for predicting no change, but among the metal oxides alone it was hardly better than predicting no change. Barriers for electrons failed the same check (1.6 eV off, no better than no change), and oxynitrides, the interface's own dipole and the other properties are unchecked.", "properties": {"barrier for holes": {"bar": "missed, with an error in a change of 0.63 eV, where 0.5 was allowed and predicting no change gives 1.03", "least_change_taken_as_resolved": "0.65 eV"}}, "failed": {"barrier for electrons": "an error in a change of 1.63 eV, against a bar of 0.50 and 1.60 for predicting no change"}}, "known_limit": "Against 12 measured cases on GaN and SiC, ten of this method's conduction edges were within about 0.8 eV, as often high as low. MgO's was about 3 eV too low, and that of an oxide of Al and Ti 1.5 eV too high. So a change in the barrier for electrons between insulators was no better than predicting none.", "caveats": ["By our own rule, a cell is partly crystallised if its cations' strongest Bragg peak is over half a perfect crystal's. Glassy ones have 0.15 to 0.4 of it, and some lie between.", "The hybrid's gaps of these glasses can miss those of real films by about 2 eV either way. Silica's is 9.9 eV against a measured 8.9 (Afanas'ev and Stesmans, 2000), and MgO's barriers on GaN are 2.3 eV for holes and 0.1 for electrons, against a measured 1.2 and 2.8 (Supardan and colleagues, 2019)."], "against_photoemission": "This very pair wasn't compared. In the check's HfO₂ on GaN, the barrier for holes is 0.31 eV above the median of 2 series of measurements (whose values span 1.3 eV). Nitrogen moves the valence edge, and this design may miss by another amount.", "quench_ps": 13.8, "partly_crystallised": false, "strongest_bragg_peak_of_the_cations": 0.391, "barriers_ev": {"electrons": 0.953, "holes": 0.378}, "r2scan_gap_at_one_k_point_ev": 2.147, "largest_force_left_ev_angstrom": 0.106, "structure_from_learned_potential": {"lattice_angstrom": [[9.567, 5.524, 0.0], [-9.567, 5.524, 0.0], [0.0, 0.0, 46.489]], "sites_fractional": [["Ga", 0.0042, 0.4965, 0.6044], ["Ga", 0.1628, 0.8275, 0.6019], ["Ga", 0.9934, 0.996, 0.6026], ["Ga", 0.1626, 0.3284, 0.6025], ["Ga", 0.3349, 0.6681, 0.6011], ["Ga", 0.3233, 0.1602, 0.6032], ["Ga", 0.4978, 0.5002, 0.6055], ["Ga", 0.665, 0.831, 0.6041], ["Ga", 0.5019, 0.0001, 0.6036], ["Ga", 0.6654, 0.3325, 0.5963], ["Ga", 0.8327, 0.6656, 0.608], ["Ga", 0.8351, 0.1677, 0.6043], ["N", 0.1654, 0.6632, 0.5886], ["N", 0.3326, 0.9979, 0.5898], ["N", 0.1619, 0.1623, 0.5887], ["N", 0.3308, 0.4965, 0.5899], ["N", 0.5022, 0.8357, 0.5892], ["N", 0.495, 0.3302, 0.5913], ["N", 0.6662, 0.6631, 0.5907], ["N", 0.8274, 0.9996, 0.5897], ["N", 0.6685, 0.1668, 0.5893], ["N", 0.835, 0.5002, 0.591], ["N", 0.9966, 0.8291, 0.59], ["N", 0.9973, 0.3301, 0.5889], ["Ga", 0.1665, 0.6661, 0.5471], ["Ga", 0.3333, 0.9995, 0.5477], ["Ga", 0.1654, 0.1659, 0.5472], ["Ga", 0.3331, 0.4993, 0.5477], ["Ga", 0.5011, 0.834, 0.5474], ["Ga", 0.4974, 0.3333, 0.5473], ["Ga", 0.6672, 0.6663, 0.5486], ["Ga", 0.8323, 0.9999, 0.5478], ["Ga", 0.6675, 0.165, 0.5468], ["Ga", 0.8361, 0.5031, 0.5478], ["Ga", 0.9991, 0.8324, 0.548], ["Ga", 0.9994, 0.3329, 0.5474], ["N", 0.0, 0.5, 0.5339], ["N", 0.1667, 0.8333, 0.5339], ["N", 0.0, 0.0, 0.5339], ["N", 0.1667, 0.3333, 0.5339], ["N", 0.3333, 0.6667, 0.5339], ["N", 0.3333, 0.1667, 0.5339], ["N", 0.5, 0.5, 0.5339], ["N", 0.6667, 0.8333, 0.5339], ["N", 0.5, 0.0, 0.5339], ["N", 0.6667, 0.3333, 0.5339], ["N", 0.8333, 0.6667, 0.5339], ["N", 0.8333, 0.1667, 0.5339], ["Ga", 0.0, 0.5, 0.4918], ["Ga", 0.1667, 0.8333, 0.4918], ["Ga", 0.0, 0.0, 0.4918], ["Ga", 0.1667, 0.3333, 0.4918], ["Ga", 0.3333, 0.6667, 0.4918], ["Ga", 0.3333, 0.1667, 0.4918], ["Ga", 0.5, 0.5, 0.4918], ["Ga", 0.6667, 0.8333, 0.4918], ["Ga", 0.5, 0.0, 0.4918], ["Ga", 0.6667, 0.3333, 0.4918], ["Ga", 0.8333, 0.6667, 0.4918], ["Ga", 0.8333, 0.1667, 0.4918], ["N", 0.1667, 0.6667, 0.478], ["N", 0.3333, 1.0, 0.478], ["N", 0.1667, 0.1667, 0.478], ["N", 0.3333, 0.5, 0.478], ["N", 0.5, 0.8333, 0.478], ["N", 0.5, 0.3333, 0.478], ["N", 0.6667, 0.6667, 0.478], ["N", 0.8333, 1.0, 0.478], ["N", 0.6667, 0.1667, 0.478], ["N", 0.8333, 0.5, 0.478], ["N", 0.0, 0.8333, 0.478], ["N", 1.0, 0.3333, 0.478], ["Ga", 0.1667, 0.6667, 0.4359], ["Ga", 0.3333, 1.0, 0.4359], ["Ga", 0.1667, 0.1667, 0.4359], ["Ga", 0.3333, 0.5, 0.4359], ["Ga", 0.5, 0.8333, 0.4359], ["Ga", 0.5, 0.3333, 0.4359], ["Ga", 0.6667, 0.6667, 0.4359], ["Ga", 0.8333, 1.0, 0.4359], ["Ga", 0.6667, 0.1667, 0.4359], ["Ga", 0.8333, 0.5, 0.4359], ["Ga", 0.0, 0.8333, 0.4359], ["Ga", 1.0, 0.3333, 0.4359], ["N", 0.0, 0.5, 0.4222], ["N", 0.1667, 0.8333, 0.4222], ["N", 0.0, 0.0, 0.4222], ["N", 0.1667, 0.3333, 0.4222], ["N", 0.3333, 0.6667, 0.4222], ["N", 0.3333, 0.1667, 0.4222], ["N", 0.5, 0.5, 0.4222], ["N", 0.6667, 0.8333, 0.4222], ["N", 0.5, 0.0, 0.4222], ["N", 0.6667, 0.3333, 0.4222], ["N", 0.8333, 0.6667, 0.4222], ["N", 0.8333, 0.1667, 0.4222], ["Ga", 0.0, 0.5, 0.3801], ["Ga", 0.1667, 0.8333, 0.3801], ["Ga", 0.0, 0.0, 0.3801], ["Ga", 0.1667, 0.3333, 0.3801], ["Ga", 0.3333, 0.6667, 0.3801], ["Ga", 0.3333, 0.1667, 0.3801], ["Ga", 0.5, 0.5, 0.3801], ["Ga", 0.6667, 0.8333, 0.3801], ["Ga", 0.5, 0.0, 0.3801], ["Ga", 0.6667, 0.3333, 0.3801], ["Ga", 0.8333, 0.6667, 0.3801], ["Ga", 0.8333, 0.1667, 0.3801], ["N", 0.1667, 0.6667, 0.3663], ["N", 0.3333, 1.0, 0.3663], ["N", 0.1667, 0.1667, 0.3663], ["N", 0.3333, 0.5, 0.3663], ["N", 0.5, 0.8333, 0.3663], ["N", 0.5, 0.3333, 0.3663], ["N", 0.6667, 0.6667, 0.3663], ["N", 0.8333, 1.0, 0.3663], ["N", 0.6667, 0.1667, 0.3663], ["N", 0.8333, 0.5, 0.3663], ["N", 0.0, 0.8333, 0.3663], ["N", 1.0, 0.3333, 0.3663], ["H", 0.3333, 1.0, 0.3444], ["H", 0.1667, 0.1667, 0.3444], ["H", 0.3333, 0.5, 0.3444], ["H", 0.5, 0.8333, 0.3444], ["H", 0.6667, 0.6667, 0.3444], ["H", 0.6667, 0.1667, 0.3444], ["H", 0.8333, 0.5, 0.3444], ["H", 0.0, 0.8333, 0.3444], ["H", 1.0, 0.3333, 0.3444], ["Ga", 0.0054, 0.502, 0.9991], ["Ga", 0.1735, 0.8353, 0.0001], ["Ga", 0.0073, 0.0059, 0.0013], ["Ga", 0.1738, 0.3383, 0.0008], ["Ga", 0.3394, 0.6694, 0.9974], ["Ga", 0.3389, 0.1686, 0.0006], ["Ga", 0.5028, 0.5034, 0.9985], ["Ga", 0.6707, 0.836, 0.0003], ["Ga", 0.5064, 0.0034, 0.9994], ["Ga", 0.6697, 0.3352, 0.0002], ["Ga", 0.8402, 0.6688, 0.0015], ["Ga", 0.838, 0.1701, 0.0015], ["N", 0.1728, 0.6682, 0.0131], ["N", 0.3383, 0.0014, 0.0136], ["N", 0.1726, 0.1692, 0.0146], ["N", 0.3394, 0.5062, 0.0137], ["N", 0.5047, 0.8353, 0.0133], ["N", 0.5039, 0.3376, 0.014], ["N", 0.6724, 0.6697, 0.013], ["N", 0.8369, 0.0015, 0.0141], ["N", 0.6712, 0.1699, 0.014], ["N", 0.8379, 0.5018, 0.0136], ["N", 0.0064, 0.8366, 0.0134], ["N", 0.0044, 0.3367, 0.0138], ["Ga", 0.168, 0.6666, 0.0553], ["Ga", 0.334, 0.0003, 0.0557], ["Ga", 0.1678, 0.1673, 0.0562], ["Ga", 0.3347, 0.5017, 0.0555], ["Ga", 0.5, 0.8332, 0.0554], ["Ga", 0.5004, 0.3342, 0.0557], ["Ga", 0.6667, 0.6667, 0.0556], ["Ga", 0.8335, 0.9999, 0.0561], ["Ga", 0.6669, 0.1669, 0.0559], ["Ga", 0.8338, 0.4996, 0.0558], ["Ga", 0.0013, 0.8338, 0.0559], ["Ga", 0.0008, 0.3343, 0.0558], ["N", 0.0, 0.5, 0.0696], ["N", 0.1667, 0.8333, 0.0696], ["N", 0.0, 0.0, 0.0696], ["N", 0.1667, 0.3333, 0.0696], ["N", 0.3333, 0.6667, 0.0696], ["N", 0.3333, 0.1667, 0.0696], ["N", 0.5, 0.5, 0.0696], ["N", 0.6667, 0.8333, 0.0696], ["N", 0.5, 0.0, 0.0696], ["N", 0.6667, 0.3333, 0.0696], ["N", 0.8333, 0.6667, 0.0696], ["N", 0.8333, 0.1667, 0.0696], ["Ga", 0.0, 0.5, 0.1117], ["Ga", 0.1667, 0.8333, 0.1117], ["Ga", 0.0, 0.0, 0.1117], ["Ga", 0.1667, 0.3333, 0.1117], ["Ga", 0.3333, 0.6667, 0.1117], ["Ga", 0.3333, 0.1667, 0.1117], ["Ga", 0.5, 0.5, 0.1117], ["Ga", 0.6667, 0.8333, 0.1117], ["Ga", 0.5, 0.0, 0.1117], ["Ga", 0.6667, 0.3333, 0.1117], ["Ga", 0.8333, 0.6667, 0.1117], ["Ga", 0.8333, 0.1667, 0.1117], ["N", 0.1667, 0.6667, 0.1255], ["N", 0.3333, 1.0, 0.1255], ["N", 0.1667, 0.1667, 0.1255], ["N", 0.3333, 0.5, 0.1255], ["N", 0.5, 0.8333, 0.1255], ["N", 0.5, 0.3333, 0.1255], ["N", 0.6667, 0.6667, 0.1255], ["N", 0.8333, 1.0, 0.1255], ["N", 0.6667, 0.1667, 0.1255], ["N", 0.8333, 0.5, 0.1255], ["N", 0.0, 0.8333, 0.1255], ["N", 1.0, 0.3333, 0.1255], ["Ga", 0.1667, 0.6667, 0.1676], ["Ga", 0.3333, 1.0, 0.1676], ["Ga", 0.1667, 0.1667, 0.1676], ["Ga", 0.3333, 0.5, 0.1676], ["Ga", 0.5, 0.8333, 0.1676], ["Ga", 0.5, 0.3333, 0.1676], ["Ga", 0.6667, 0.6667, 0.1676], ["Ga", 0.8333, 1.0, 0.1676], ["Ga", 0.6667, 0.1667, 0.1676], ["Ga", 0.8333, 0.5, 0.1676], ["Ga", 0.0, 0.8333, 0.1676], ["Ga", 1.0, 0.3333, 0.1676], ["N", 0.0, 0.5, 0.1814], ["N", 0.1667, 0.8333, 0.1814], ["N", 0.0, 0.0, 0.1814], ["N", 0.1667, 0.3333, 0.1814], ["N", 0.3333, 0.6667, 0.1814], ["N", 0.3333, 0.1667, 0.1814], ["N", 0.5, 0.5, 0.1814], ["N", 0.6667, 0.8333, 0.1814], ["N", 0.5, 0.0, 0.1814], ["N", 0.6667, 0.3333, 0.1814], ["N", 0.8333, 0.6667, 0.1814], ["N", 0.8333, 0.1667, 0.1814], ["Ga", 0.0, 0.5, 0.2235], ["Ga", 0.1667, 0.8333, 0.2235], ["Ga", 0.0, 0.0, 0.2235], ["Ga", 0.1667, 0.3333, 0.2235], ["Ga", 0.3333, 0.6667, 0.2235], ["Ga", 0.3333, 0.1667, 0.2235], ["Ga", 0.5, 0.5, 0.2235], ["Ga", 0.6667, 0.8333, 0.2235], ["Ga", 0.5, 0.0, 0.2235], ["Ga", 0.6667, 0.3333, 0.2235], ["Ga", 0.8333, 0.6667, 0.2235], ["Ga", 0.8333, 0.1667, 0.2235], ["N", 0.1667, 0.6667, 0.2372], ["N", 0.3333, 1.0, 0.2372], ["N", 0.1667, 0.1667, 0.2372], ["N", 0.3333, 0.5, 0.2372], ["N", 0.5, 0.8333, 0.2372], ["N", 0.5, 0.3333, 0.2372], ["N", 0.6667, 0.6667, 0.2372], ["N", 0.8333, 1.0, 0.2372], ["N", 0.6667, 0.1667, 0.2372], ["N", 0.8333, 0.5, 0.2372], ["N", 0.0, 0.8333, 0.2372], ["N", 1.0, 0.3333, 0.2372], ["H", 0.3333, 1.0, 0.2592], ["H", 0.1667, 0.1667, 0.2592], ["H", 0.3333, 0.5, 0.2592], ["H", 0.5, 0.8333, 0.2592], ["H", 0.6667, 0.6667, 0.2592], ["H", 0.6667, 0.1667, 0.2592], ["H", 0.8333, 0.5, 0.2592], ["H", 0.0, 0.8333, 0.2592], ["H", 1.0, 0.3333, 0.2592], ["O", 0.1266, 0.287, 0.641], ["Mg", 0.9296, 0.9172, 0.8112], ["O", 0.4776, 0.4369, 0.7168], ["Hf", 0.0243, 0.3334, 0.6692], ["N", 0.1907, 0.9866, 0.8595], ["N", 0.3817, 0.5265, 0.8914], ["Mg", 0.6462, 0.6265, 0.7277], ["Hf", 0.6752, 0.0163, 0.9362], ["N", 0.746, 0.4473, 0.7373], ["Hf", 0.7454, 0.0565, 0.7403], ["Mg", 0.6717, 0.2978, 0.774], ["N", 0.5068, 0.5071, 0.9576], ["Hf", 0.8245, 0.6799, 0.8745], ["Hf", 0.8679, 0.6406, 0.7631], ["N", 0.1786, 0.5246, 0.8558], ["O", 0.4257, 0.6158, 0.8176], ["O", 0.8422, 0.5198, 0.91], ["Hf", 0.6642, 0.4908, 0.9371], ["Mg", 0.2701, 0.4066, 0.8101], ["Hf", 0.4813, 0.4264, 0.8756], ["N", 0.2291, 0.2871, 0.7669], ["O", 0.8064, 0.4962, 0.7986], ["O", 0.3555, 0.1762, 0.9606], ["Hf", 0.8512, 0.3488, 0.8935], ["O", 0.0168, 0.1654, 0.8614], ["Hf", 0.1728, 0.7935, 0.8625], ["O", 0.983, 0.8257, 0.9076], ["N", 0.0331, 0.5518, 0.6993], ["O", 0.6587, 0.8135, 0.644], ["Mg", 0.5023, 0.6708, 0.9332], ["O", 0.6977, 0.3392, 0.6783], ["Hf", 0.0203, 0.664, 0.9354], ["O", 0.177, 0.8229, 0.9594], ["Hf", 0.3411, 0.1442, 0.8357], ["O", 0.0484, 0.6406, 0.757], ["O", 0.5059, 0.3053, 0.7984], ["O", 0.3562, 0.6893, 0.6409], ["O", 0.2869, 0.847, 0.6951], ["O", 0.6257, 0.903, 0.7667], ["O", 0.1853, 0.8168, 0.6419], ["O", 0.0165, 0.9555, 0.6923], ["O", 0.1463, 0.2676, 0.6958], ["O", 0.3787, 0.6035, 0.7502], ["O", 0.1752, 0.2103, 0.9083], ["O", 0.8553, 0.6783, 0.9593], ["Hf", 0.177, 0.8372, 0.7841], ["Hf", 0.908, 0.3984, 0.7283], ["Hf", 0.6338, 0.499, 0.8094], ["N", 0.1536, 0.7251, 0.8192], ["Mg", 0.5121, 0.1733, 0.9359], ["N", 0.1813, 0.3256, 0.9611], ["Hf", 0.3797, 0.6565, 0.8583], ["O", 0.9318, 0.0646, 0.7435], ["Hf", 0.8527, 0.1417, 0.839], ["O", 0.2232, 0.0048, 0.7407], ["N", 0.8133, 0.2326, 0.7619], ["O", 0.9974, 0.0089, 0.961], ["O", 0.322, 0.8247, 0.755], ["O", 0.5945, 0.0281, 0.7106], ["O", 0.3948, 0.0095, 0.9075], ["O", 0.0771, 0.388, 0.8052], ["Hf", 0.3918, 0.9881, 0.727], ["Hf", 0.2095, 0.6311, 0.7313], ["O", 0.1758, 0.7227, 0.906], ["O", 0.0065, 0.5189, 0.9597], ["Hf", 0.5186, 0.7078, 0.7793], ["O", 0.9198, 0.0893, 0.8035], ["N", 0.2962, 0.5788, 0.6945], ["O", 0.6654, 0.3404, 0.9605], ["O", 0.9593, 0.9855, 0.6412], ["Hf", 0.1726, 0.3558, 0.8779], ["O", 0.3768, 0.8352, 0.8606], ["Hf", 0.0265, 0.2519, 0.7723], ["O", 0.7011, 0.674, 0.9112], ["Hf", 0.1908, 0.6592, 0.6667], ["N", 0.5176, 0.0084, 0.9589], ["N", 0.8645, 0.327, 0.8506], ["O", 0.4775, 0.5, 0.6448], ["Mg", 0.1223, 0.1259, 0.6643], ["N", 0.9937, 0.8438, 0.7786], ["O", 0.8773, 0.0076, 0.9123], ["Hf", 0.3493, 0.8487, 0.9348], ["N", 0.0283, 0.4944, 0.6445], ["O", 0.8354, 0.1913, 0.6458], ["O", 0.8578, 0.7443, 0.7277], ["O", 0.6833, 0.8416, 0.9581], ["N", 0.652, 0.6326, 0.7756], ["Hf", 0.0309, 0.0, 0.8795], ["N", 0.0986, 0.4212, 0.7422], ["Hf", 0.2697, 0.3974, 0.726], ["Hf", 0.5366, 0.0318, 0.8766], ["O", 0.362, 0.6941, 0.9575], ["O", 0.2788, 0.1248, 0.6426], ["O", 0.9686, 0.6276, 0.8605], ["O", 0.0168, 0.3357, 0.9071], ["Mg", 0.342, 0.1851, 0.7693], ["O", 0.5093, 0.1668, 0.8534], ["O", 0.8438, 0.1585, 0.9609], ["Hf", 0.0205, 0.5107, 0.8289], ["N", 0.6913, 0.1647, 0.9061], ["O", 0.5038, 0.1852, 0.7471], ["O", 0.649, 0.7312, 0.6946], ["O", 0.5234, 0.8525, 0.9112], ["N", 0.8394, 0.668, 0.6484], ["N", 0.5107, 0.3433, 0.9114], ["Hf", 0.3352, 0.9977, 0.6601], ["N", 0.5177, 0.0382, 0.6436], ["O", 0.433, 0.133, 0.6935], ["N", 0.6502, 0.5478, 0.8512], ["O", 0.669, 0.9989, 0.8508], ["N", 0.8868, 0.8595, 0.853], ["N", 0.3137, 0.3154, 0.847], ["Hf", 0.0185, 0.1946, 0.9385], ["Hf", 0.3415, 0.3219, 0.9398], ["Hf", 0.4827, 0.6486, 0.667], ["O", 0.8597, 0.2322, 0.7012], ["Hf", 0.5716, 0.3261, 0.7129], ["O", 0.2928, 0.0375, 0.7985], ["Hf", 0.8509, 0.8462, 0.9375], ["Hf", 0.6722, 0.1469, 0.6726], ["Mg", 0.8758, 0.527, 0.6674], ["Hf", 0.0155, 0.943, 0.7349], ["Hf", 0.8328, 0.8237, 0.6673]]}, "structure_after_r2scan": {"lattice_angstrom": [[9.567, 5.524, 0.0], [-9.567, 5.524, 0.0], [0.0, 0.0, 46.489]], "sites_fractional": [["Ga", 0.0038, 0.4975, 0.6049], ["Ga", 0.1625, 0.8282, 0.6021], ["Ga", 0.9922, 0.9967, 0.6029], ["Ga", 0.1608, 0.3288, 0.6031], ["Ga", 0.3338, 0.6684, 0.6015], ["Ga", 0.322, 0.1611, 0.6035], ["Ga", 0.4969, 0.5009, 0.6058], ["Ga", 0.664, 0.8316, 0.6042], ["Ga", 0.5007, 0.0007, 0.604], ["Ga", 0.6645, 0.3326, 0.5972], ["Ga", 0.8314, 0.6667, 0.6083], ["Ga", 0.8337, 0.1681, 0.605], ["N", 0.1651, 0.6641, 0.5887], ["N", 0.3316, 0.9991, 0.5897], ["N", 0.1606, 0.1632, 0.5889], ["N", 0.3296, 0.4969, 0.5901], ["N", 0.5009, 0.836, 0.5893], ["N", 0.4942, 0.3307, 0.5914], ["N", 0.6651, 0.6637, 0.5906], ["N", 0.8266, 0.0006, 0.5898], ["N", 0.6678, 0.1672, 0.5894], ["N", 0.8341, 0.5007, 0.5913], ["N", 0.9963, 0.8304, 0.5902], ["N", 0.9959, 0.3304, 0.5892], ["Ga", 0.1664, 0.6662, 0.5473], ["Ga", 0.3332, 0.9997, 0.5479], ["Ga", 0.1653, 0.166, 0.5475], ["Ga", 0.3327, 0.4993, 0.548], ["Ga", 0.5009, 0.834, 0.5477], ["Ga", 0.4974, 0.3334, 0.5476], ["Ga", 0.6671, 0.6665, 0.5488], ["Ga", 0.832, 0.0002, 0.548], ["Ga", 0.6675, 0.1651, 0.5472], ["Ga", 0.8359, 0.503, 0.5481], ["Ga", 0.999, 0.8327, 0.5482], ["Ga", 0.9992, 0.3328, 0.5478], ["N", 0.0, 0.5, 0.5339], ["N", 0.1667, 0.8333, 0.5339], ["N", 0.0, 0.0, 0.5339], ["N", 0.1667, 0.3333, 0.5339], ["N", 0.3333, 0.6667, 0.5339], ["N", 0.3333, 0.1667, 0.5339], ["N", 0.5, 0.5, 0.5339], ["N", 0.6667, 0.8333, 0.5339], ["N", 0.5, 0.0, 0.5339], ["N", 0.6667, 0.3333, 0.5339], ["N", 0.8333, 0.6667, 0.5339], ["N", 0.8333, 0.1667, 0.5339], ["Ga", 0.0, 0.5, 0.4918], ["Ga", 0.1667, 0.8333, 0.4918], ["Ga", 0.0, 0.0, 0.4918], ["Ga", 0.1667, 0.3333, 0.4918], ["Ga", 0.3333, 0.6667, 0.4918], ["Ga", 0.3333, 0.1667, 0.4918], ["Ga", 0.5, 0.5, 0.4918], ["Ga", 0.6667, 0.8333, 0.4918], ["Ga", 0.5, 0.0, 0.4918], ["Ga", 0.6667, 0.3333, 0.4918], ["Ga", 0.8333, 0.6667, 0.4918], ["Ga", 0.8333, 0.1667, 0.4918], ["N", 0.1667, 0.6667, 0.478], ["N", 0.3333, 1.0, 0.478], ["N", 0.1667, 0.1667, 0.478], ["N", 0.3333, 0.5, 0.478], ["N", 0.5, 0.8333, 0.478], ["N", 0.5, 0.3333, 0.478], ["N", 0.6667, 0.6667, 0.478], ["N", 0.8333, 1.0, 0.478], ["N", 0.6667, 0.1667, 0.478], ["N", 0.8333, 0.5, 0.478], ["N", 0.0, 0.8333, 0.478], ["N", 1.0, 0.3333, 0.478], ["Ga", 0.1667, 0.6667, 0.4359], ["Ga", 0.3333, 1.0, 0.4359], ["Ga", 0.1667, 0.1667, 0.4359], ["Ga", 0.3333, 0.5, 0.4359], ["Ga", 0.5, 0.8333, 0.4359], ["Ga", 0.5, 0.3333, 0.4359], ["Ga", 0.6667, 0.6667, 0.4359], ["Ga", 0.8333, 1.0, 0.4359], ["Ga", 0.6667, 0.1667, 0.4359], ["Ga", 0.8333, 0.5, 0.4359], ["Ga", 0.0, 0.8333, 0.4359], ["Ga", 1.0, 0.3333, 0.4359], ["N", 0.0, 0.5, 0.4222], ["N", 0.1667, 0.8333, 0.4222], ["N", 0.0, 0.0, 0.4222], ["N", 0.1667, 0.3333, 0.4222], ["N", 0.3333, 0.6667, 0.4222], ["N", 0.3333, 0.1667, 0.4222], ["N", 0.5, 0.5, 0.4222], ["N", 0.6667, 0.8333, 0.4222], ["N", 0.5, 0.0, 0.4222], ["N", 0.6667, 0.3333, 0.4222], ["N", 0.8333, 0.6667, 0.4222], ["N", 0.8333, 0.1667, 0.4222], ["Ga", 0.0, 0.5, 0.3801], ["Ga", 0.1667, 0.8333, 0.3801], ["Ga", 0.0, 0.0, 0.3801], ["Ga", 0.1667, 0.3333, 0.3801], ["Ga", 0.3333, 0.6667, 0.3801], ["Ga", 0.3333, 0.1667, 0.3801], ["Ga", 0.5, 0.5, 0.3801], ["Ga", 0.6667, 0.8333, 0.3801], ["Ga", 0.5, 0.0, 0.3801], ["Ga", 0.6667, 0.3333, 0.3801], ["Ga", 0.8333, 0.6667, 0.3801], ["Ga", 0.8333, 0.1667, 0.3801], ["N", 0.1667, 0.6667, 0.3663], ["N", 0.3333, 1.0, 0.3663], ["N", 0.1667, 0.1667, 0.3663], ["N", 0.3333, 0.5, 0.3663], ["N", 0.5, 0.8333, 0.3663], ["N", 0.5, 0.3333, 0.3663], ["N", 0.6667, 0.6667, 0.3663], ["N", 0.8333, 1.0, 0.3663], ["N", 0.6667, 0.1667, 0.3663], ["N", 0.8333, 0.5, 0.3663], ["N", 0.0, 0.8333, 0.3663], ["N", 1.0, 0.3333, 0.3663], ["H", 0.3333, 1.0, 0.3444], ["H", 0.1667, 0.1667, 0.3444], ["H", 0.3333, 0.5, 0.3444], ["H", 0.5, 0.8333, 0.3444], ["H", 0.6667, 0.6667, 0.3444], ["H", 0.6667, 0.1667, 0.3444], ["H", 0.8333, 0.5, 0.3444], ["H", 0.0, 0.8333, 0.3444], ["H", 1.0, 0.3333, 0.3444], ["Ga", 0.0031, 0.5013, 0.9992], ["Ga", 0.1716, 0.8343, 0.0], ["Ga", 0.0049, 0.0047, 0.0011], ["Ga", 0.1713, 0.3366, 0.0005], ["Ga", 0.3368, 0.6681, 0.9977], ["Ga", 0.3367, 0.1675, 0.0007], ["Ga", 0.5, 0.5014, 0.9985], ["Ga", 0.6682, 0.8348, 0.0002], ["Ga", 0.5042, 0.0016, 0.9987], ["Ga", 0.6675, 0.3341, 0.0003], ["Ga", 0.8378, 0.6679, 0.0015], ["Ga", 0.8349, 0.1684, 0.001], ["N", 0.1706, 0.6673, 0.0133], ["N", 0.3367, 0.0004, 0.0135], ["N", 0.1704, 0.1677, 0.0146], ["N", 0.3368, 0.5047, 0.0138], ["N", 0.5027, 0.8342, 0.0134], ["N", 0.502, 0.3361, 0.0142], ["N", 0.67, 0.6686, 0.0131], ["N", 0.8349, 0.0007, 0.014], ["N", 0.6689, 0.1685, 0.0138], ["N", 0.836, 0.5011, 0.0138], ["N", 0.0047, 0.8359, 0.0134], ["N", 0.0016, 0.3351, 0.0136], ["Ga", 0.1677, 0.6665, 0.0553], ["Ga", 0.3341, 0.0002, 0.0556], ["Ga", 0.1675, 0.1671, 0.0561], ["Ga", 0.3342, 0.5013, 0.0554], ["Ga", 0.4998, 0.8332, 0.0553], ["Ga", 0.5002, 0.3342, 0.0557], ["Ga", 0.6664, 0.6665, 0.0555], ["Ga", 0.8331, 0.9999, 0.0559], ["Ga", 0.6665, 0.1667, 0.0557], ["Ga", 0.8337, 0.4997, 0.0558], ["Ga", 0.0011, 0.8339, 0.0558], ["Ga", 0.0004, 0.3339, 0.0557], ["N", 0.0, 0.5, 0.0696], ["N", 0.1667, 0.8333, 0.0696], ["N", 0.0, 0.0, 0.0696], ["N", 0.1667, 0.3333, 0.0696], ["N", 0.3333, 0.6667, 0.0696], ["N", 0.3333, 0.1667, 0.0696], ["N", 0.5, 0.5, 0.0696], ["N", 0.6667, 0.8333, 0.0696], ["N", 0.5, 0.0, 0.0696], ["N", 0.6667, 0.3333, 0.0696], ["N", 0.8333, 0.6667, 0.0696], ["N", 0.8333, 0.1667, 0.0696], ["Ga", 0.0, 0.5, 0.1117], ["Ga", 0.1667, 0.8333, 0.1117], ["Ga", 0.0, 0.0, 0.1117], ["Ga", 0.1667, 0.3333, 0.1117], ["Ga", 0.3333, 0.6667, 0.1117], ["Ga", 0.3333, 0.1667, 0.1117], ["Ga", 0.5, 0.5, 0.1117], ["Ga", 0.6667, 0.8333, 0.1117], ["Ga", 0.5, 0.0, 0.1117], ["Ga", 0.6667, 0.3333, 0.1117], ["Ga", 0.8333, 0.6667, 0.1117], ["Ga", 0.8333, 0.1667, 0.1117], ["N", 0.1667, 0.6667, 0.1255], ["N", 0.3333, 1.0, 0.1255], ["N", 0.1667, 0.1667, 0.1255], ["N", 0.3333, 0.5, 0.1255], ["N", 0.5, 0.8333, 0.1255], ["N", 0.5, 0.3333, 0.1255], ["N", 0.6667, 0.6667, 0.1255], ["N", 0.8333, 1.0, 0.1255], ["N", 0.6667, 0.1667, 0.1255], ["N", 0.8333, 0.5, 0.1255], ["N", 0.0, 0.8333, 0.1255], ["N", 1.0, 0.3333, 0.1255], ["Ga", 0.1667, 0.6667, 0.1676], ["Ga", 0.3333, 1.0, 0.1676], ["Ga", 0.1667, 0.1667, 0.1676], ["Ga", 0.3333, 0.5, 0.1676], ["Ga", 0.5, 0.8333, 0.1676], ["Ga", 0.5, 0.3333, 0.1676], ["Ga", 0.6667, 0.6667, 0.1676], ["Ga", 0.8333, 1.0, 0.1676], ["Ga", 0.6667, 0.1667, 0.1676], ["Ga", 0.8333, 0.5, 0.1676], ["Ga", 0.0, 0.8333, 0.1676], ["Ga", 1.0, 0.3333, 0.1676], ["N", 0.0, 0.5, 0.1814], ["N", 0.1667, 0.8333, 0.1814], ["N", 0.0, 0.0, 0.1814], ["N", 0.1667, 0.3333, 0.1814], ["N", 0.3333, 0.6667, 0.1814], ["N", 0.3333, 0.1667, 0.1814], ["N", 0.5, 0.5, 0.1814], ["N", 0.6667, 0.8333, 0.1814], ["N", 0.5, 0.0, 0.1814], ["N", 0.6667, 0.3333, 0.1814], ["N", 0.8333, 0.6667, 0.1814], ["N", 0.8333, 0.1667, 0.1814], ["Ga", 0.0, 0.5, 0.2235], ["Ga", 0.1667, 0.8333, 0.2235], ["Ga", 0.0, 0.0, 0.2235], ["Ga", 0.1667, 0.3333, 0.2235], ["Ga", 0.3333, 0.6667, 0.2235], ["Ga", 0.3333, 0.1667, 0.2235], ["Ga", 0.5, 0.5, 0.2235], ["Ga", 0.6667, 0.8333, 0.2235], ["Ga", 0.5, 0.0, 0.2235], ["Ga", 0.6667, 0.3333, 0.2235], ["Ga", 0.8333, 0.6667, 0.2235], ["Ga", 0.8333, 0.1667, 0.2235], ["N", 0.1667, 0.6667, 0.2372], ["N", 0.3333, 1.0, 0.2372], ["N", 0.1667, 0.1667, 0.2372], ["N", 0.3333, 0.5, 0.2372], ["N", 0.5, 0.8333, 0.2372], ["N", 0.5, 0.3333, 0.2372], ["N", 0.6667, 0.6667, 0.2372], ["N", 0.8333, 1.0, 0.2372], ["N", 0.6667, 0.1667, 0.2372], ["N", 0.8333, 0.5, 0.2372], ["N", 0.0, 0.8333, 0.2372], ["N", 1.0, 0.3333, 0.2372], ["H", 0.3333, 1.0, 0.2592], ["H", 0.1667, 0.1667, 0.2592], ["H", 0.3333, 0.5, 0.2592], ["H", 0.5, 0.8333, 0.2592], ["H", 0.6667, 0.6667, 0.2592], ["H", 0.6667, 0.1667, 0.2592], ["H", 0.8333, 0.5, 0.2592], ["H", 0.0, 0.8333, 0.2592], ["H", 1.0, 0.3333, 0.2592], ["O", 0.1213, 0.2884, 0.6414], ["Mg", 0.9151, 0.9109, 0.8107], ["O", 0.4743, 0.4437, 0.7168], ["Hf", 0.0178, 0.3345, 0.6697], ["N", 0.1812, 0.9836, 0.8594], ["N", 0.3741, 0.5153, 0.8913], ["Mg", 0.6379, 0.6359, 0.7287], ["Hf", 0.6702, 0.0117, 0.9345], ["N", 0.7422, 0.452, 0.7372], ["Hf", 0.7424, 0.0615, 0.7407], ["Mg", 0.6673, 0.3054, 0.7739], ["N", 0.5005, 0.5028, 0.9577], ["Hf", 0.8149, 0.6733, 0.8746], ["Hf", 0.8611, 0.6443, 0.763], ["N", 0.1799, 0.5329, 0.8572], ["O", 0.425, 0.6153, 0.8186], ["O", 0.8374, 0.5201, 0.9102], ["Hf", 0.6576, 0.4866, 0.9369], ["Mg", 0.2669, 0.4043, 0.8096], ["Hf", 0.4694, 0.4098, 0.8749], ["N", 0.2267, 0.2916, 0.767], ["O", 0.7939, 0.4999, 0.7981], ["O", 0.3495, 0.175, 0.9608], ["Hf", 0.8443, 0.3478, 0.894], ["O", 0.0027, 0.1605, 0.8616], ["Hf", 0.1695, 0.7933, 0.8629], ["O", 0.9761, 0.8257, 0.9074], ["N", 0.0326, 0.5528, 0.6994], ["O", 0.6564, 0.8142, 0.6438], ["Mg", 0.4953, 0.6645, 0.9335], ["O", 0.6973, 0.3455, 0.6785], ["Hf", 0.0147, 0.664, 0.9356], ["O", 0.1741, 0.8212, 0.9596], ["Hf", 0.3235, 0.14, 0.8349], ["O", 0.0421, 0.6414, 0.7569], ["O", 0.4984, 0.3117, 0.7976], ["O", 0.3542, 0.6895, 0.641], ["O", 0.2829, 0.8517, 0.6952], ["O", 0.6217, 0.9081, 0.7669], ["O", 0.1866, 0.8194, 0.6417], ["O", 0.0144, 0.9576, 0.6923], ["O", 0.14, 0.2711, 0.6965], ["O", 0.3776, 0.6086, 0.7507], ["O", 0.1663, 0.2071, 0.9081], ["O", 0.8509, 0.678, 0.9598], ["Hf", 0.1713, 0.8359, 0.7845], ["Hf", 0.9064, 0.4044, 0.7294], ["Hf", 0.6237, 0.5039, 0.8094], ["N", 0.1496, 0.7255, 0.8194], ["Mg", 0.5052, 0.169, 0.9361], ["N", 0.1738, 0.3211, 0.961], ["Hf", 0.3825, 0.6591, 0.8601], ["O", 0.9281, 0.0683, 0.7432], ["Hf", 0.8498, 0.1493, 0.8372], ["O", 0.2212, 0.013, 0.7393], ["N", 0.8091, 0.2367, 0.7627], ["O", 0.9906, 0.0057, 0.961], ["O", 0.3184, 0.8297, 0.7554], ["O", 0.5905, 0.0287, 0.711], ["O", 0.3895, 0.005, 0.9072], ["O", 0.0686, 0.3782, 0.8076], ["Hf", 0.3885, 0.9924, 0.7273], ["Hf", 0.2074, 0.6355, 0.7323], ["O", 0.1695, 0.72, 0.9064], ["O", 0.0016, 0.5193, 0.9599], ["Hf", 0.5141, 0.7145, 0.7804], ["O", 0.9159, 0.0868, 0.8028], ["N", 0.296, 0.5835, 0.6949], ["O", 0.6619, 0.3399, 0.9608], ["O", 0.9553, 0.9869, 0.6412], ["Hf", 0.1623, 0.3546, 0.8776], ["O", 0.3751, 0.8378, 0.8606], ["Hf", 0.0231, 0.2528, 0.7726], ["O", 0.6959, 0.6712, 0.9118], ["Hf", 0.1905, 0.6626, 0.6676], ["N", 0.5131, 0.0039, 0.9583], ["N", 0.8627, 0.3323, 0.8513], ["O", 0.4768, 0.5004, 0.645], ["Mg", 0.1179, 0.1284, 0.6648], ["N", 0.991, 0.8475, 0.7781], ["O", 0.8639, 0.0033, 0.9128], ["Hf", 0.3442, 0.8427, 0.9345], ["N", 0.025, 0.4972, 0.645], ["O", 0.829, 0.1927, 0.6462], ["O", 0.8516, 0.7491, 0.7276], ["O", 0.6774, 0.8378, 0.9585], ["N", 0.6497, 0.6433, 0.7761], ["Hf", 0.0192, 0.9954, 0.879], ["N", 0.0972, 0.4273, 0.7437], ["Hf", 0.2666, 0.4023, 0.7265], ["Hf", 0.5283, 0.0417, 0.8751], ["O", 0.3558, 0.6901, 0.958], ["O", 0.2748, 0.1263, 0.6426], ["O", 0.9649, 0.6275, 0.8608], ["O", 0.0078, 0.3323, 0.9075], ["Mg", 0.338, 0.1878, 0.7688], ["O", 0.4947, 0.1823, 0.8551], ["O", 0.8352, 0.1537, 0.9605], ["Hf", 0.0217, 0.5124, 0.8302], ["N", 0.6832, 0.1615, 0.9054], ["O", 0.5002, 0.1915, 0.7466], ["O", 0.6461, 0.7376, 0.6946], ["O", 0.5148, 0.8413, 0.9112], ["N", 0.8369, 0.6703, 0.6487], ["N", 0.505, 0.338, 0.9119], ["Hf", 0.3317, 0.0005, 0.6605], ["N", 0.5141, 0.041, 0.6437], ["O", 0.441, 0.1379, 0.6927], ["N", 0.6398, 0.5391, 0.8522], ["O", 0.6619, 0.0139, 0.8481], ["N", 0.875, 0.8526, 0.853], ["N", 0.2965, 0.3079, 0.8463], ["Hf", 0.0108, 0.1911, 0.9383], ["Hf", 0.3342, 0.3186, 0.9394], ["Hf", 0.4805, 0.6491, 0.6671], ["O", 0.8543, 0.2353, 0.702], ["Hf", 0.5696, 0.3339, 0.7129], ["O", 0.2883, 0.0373, 0.7975], ["Hf", 0.8434, 0.8425, 0.9374], ["Hf", 0.6658, 0.1507, 0.6735], ["Mg", 0.8751, 0.5308, 0.6682], ["Hf", 0.0119, 0.947, 0.735], ["Hf", 0.8303, 0.8255, 0.6677]]}, "definitions": "The barrier for holes is the channel's valence edge less the insulator's, and that for electrons is the insulator's conduction edge less the channel's. By our own rule, the glass's valence edge passes over one filled level for every 20 anions, which in oxides usually puts it 0.2 to 0.7 eV under the highest, and with nitrogen can put it further. Its conduction edge passes over up to as many empty levels that are spread over fewer than ten atoms.", "run_times": ["r²SCAN and HSE06 on the channel's crystal (4 atoms): 11 s on 16 vCPUs (Intel Xeon).", "melt, quench and vibrations of the glass with PET-MAD, 6 runs (103 atoms): 2,665 to 5,043 s each on 4 vCPUs (AMD EPYC).", "r²SCAN relaxation of the glass in the DFT code, 6 runs (103 atoms): 160 to 564 s each on 16 vCPUs (AMD EPYC, Intel Xeon).", "levels of the glass in the DFT code, once with HSE06 and twice with dielectric-dependent PBE0, 6 runs (103 atoms): 505 to 885 s each on 16 vCPUs (AMD EPYC, Intel Xeon).", "melt and quench of the insulator on the channel with PET-MAD, 10 runs (291 atoms): 1,194 to 2,089 s each on 16 vCPUs (AMD EPYC).", "r²SCAN relaxation of the stack in the DFT code, 10 runs (381 atoms): 440 to 851 s each on 16 vCPUs (AMD EPYC, Intel Xeon)."]}